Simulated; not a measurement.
{"formula": "Nd2MgTiO6", "space_group": "P2_1/c", "property": "band gap", "method": {"name": "HSE06, without phonons or spin–orbit coupling", "program": "our DFT code"}, "notes": ["Real 4f levels can lie within the gap, and absorb light below it.", "Coordinates of k are in the reciprocal axes of the conventional cell.", "The remaining notes are on the crystal's structure and ground state.", "Nd is calculated as trivalent, with its 4f electrons held in the core, so their moment and levels are left out. Its PAW file is pslibrary's, regenerated with an added f projector that was set by agreement with VASP."], "values": {"band_gap_eV": 5.04, "gap_type": "indirect", "valence_top_at": "Γ", "conduction_bottom_at": "zone-boundary point k = (0.5, 0, 0)", "least_direct_gap_eV": 5.12, "least_direct_gap_at": "Γ"}, "structure": {"cell": {"a": 5.462, "b": 5.613, "c": 9.507, "beta": 125.05}, "sites": [["Nd", "4e", 0.2374, 0.051, 0.7493], ["Mg", "2a", 0, 0, 0], ["Ti", "2d", 0.5, 0, 0.5], ["O", "4e", 0.1683, 0.1997, 0.4545], ["O", "4e", 0.2527, 0.7137, 0.4516], ["O", "4e", 0.345, 0.0254, 0.2567]], "relaxed_in": "r²SCAN", "starting_structure": "a calculated one from the Open Quantum Materials Database"}, "ground_state": {"method": "r²SCAN", "program": "our DFT code", "energy_above_hull_meV_per_atom": 0, "band_gap_eV": 3.85, "magnetic_order_without_4f_moments": "none"}, "notes_on_the_results": {"on_the_method": {"known_error": "In our tests on 35 oxides of early transition metals to which it gave over 4 eV, HSE06's gap was always wider than the measured one, mostly an edge of absorption, by 1.0 eV on average."}}, "run_times": {"this_property": ["Our DFT code, HSE06 single point with band energies (20 atoms, 24 k-points, bands at 5 k-points): 2.0 min on 16 vCPUs (AMD EPYC)."]}}